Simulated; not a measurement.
{"step": "AlCl2I* → AlCl2* + I*", "face": "Al₃Ti(110)", "about": "Part of a network of reactions for the thermal atomic layer deposition of Al3Ti on itself. The slab was cut from the crystal at rev-vdW-DF2's lattice (a = 3.833, c = 8.610 Å), and is 8.1 Å thick, with its lowest 57% of atoms held and Al outermost. In rev-vdW-DF2 it had the lowest surface energy of 23 endings of 9 low-index faces that aren't polar, each in its smallest cell, at chemical potentials midway between those of the film's equilibria with its two neighbouring solids. In rev-vdW-DF2's tests of this slab with Cl, CO and an adatom, a finer k-mesh than the energies' moved an energy of adsorption by up to 0.03 eV (1.9%), a wider cell (where the site was the same) by 0.007 eV (0.5%), and more held layers by 0.07 eV (4.5%), where the percentages are of those energies' mean size.", "method": "Plane-wave PAW DFT in our DFT code. rev-vdW-DF2 made the structures and vibrations, from starts that learned potentials proposed, and r²SCAN+rVV10, optB88-vdW and RPBE are single points on those structures. optB88-vdW is close kin to rev-vdW-DF2, so their agreement shows little, and RPBE has no dispersion, so it binds large fragments too weakly. A star marks what is adsorbed. Each fragment is alone in its cell on a clean face, where a film that grows is crowded and rough. Energies are electronic, with no zero-point energy unless they say so. The slab is Al66Ti18, with its lowest 48 atoms held, in a cell of 1.40 nm² by 25 Å, with a dipole correction. Its k-mesh is 2×2 shifted for structures and 3×3 shifted for energies, which are extrapolated from a Gaussian smearing of 0.2 eV. Each energy had a search for lower electronic states. rev-vdW-DF2's also tested for a magnet, and the other methods have spin only where it found one. Wavenumbers are with the slab held still, so by the reduced mass the stretch of a bond to one of its atoms is too low, by up to about half where that atom is much the lighter. Reactants and products are each at their lowest found, and apart, from runs that aren't among those timed here. Free molecules and solids were relaxed in rev-vdW-DF2 too, in cells and meshes of their own, and each method has one cutoff for them and the slab. Atoms count as bonded within 1.22 times the sum of their covalent radii plus 0.1 Å, and hollows of different stacking aren't told apart.", "search": "The learned potential PET-MAD began 18 scans and 40 guesses with the bonds half made, and refined the lowest, which it also tried at 24 other places. Another learned potential climbed from 32 copies of the lowest tops. DFT tried 4 of the lowest paths, and a lower one may exist. Moves between sites and conformers are taken to be faster than the step. One calculator jumped between all these structures, which is the likely cause of any warning on its trajectory's energy.", "known_errors": ["Against 15 barriers of small molecules on Ru, Rh, Ir and NiAl, derived from measurements (three are those of functionals that match molecular beams, one of them RPBE), the mean absolute error was 0.41 eV (46% of the mean size) in rev-vdW-DF2, 0.50 (55%) in r²SCAN+rVV10, 0.35 (39%) in optB88-vdW and 0.16 (18%) in RPBE. On average rev-vdW-DF2 put the 7 from the gas 0.56 eV (77%) too low, the 5 splittings on the surface 0.29 eV (31%) too low and the 3 recombinations 0.28 eV (22%) too high. In rev-vdW-DF2, 29 differences between them of over 0.2 eV (0.87 on average) were 58% off, and 86% had the right sign. So rev-vdW-DF2 missed our pass mark (0.2 eV and 25%, with differences under 50% off and 85% right in sign). RPBE met it. Trends between faces are barely tested. No measured case had a halogen, a precursor or a large ligand, or was on Mo or a silicide.", "In all 26 whole reactions that were checked against tabulated enthalpies (of metal halides, carbonyls and RuO₄), all four methods put the way from the gaseous precursor to the film too far uphill, by a mean 1.6 to 1.9 eV a molecule (47% to 57% of the mean size). Their spread doesn't show this error, and how it's shared among the steps is unknown.", "A random 162 steps were searched again on PET-MAD alone, about three times as hard and from another seed. In rev-vdW-DF2 its top was over 0.1 eV lower (about 14% of a typical barrier) in 24, and that much higher in 11. Only 10 of the lower ones were converged saddles that lead to the products, and those were at most 0.5 eV lower.", "As a test of the program alone, VASP made r²SCAN+rVV10 single points on the same structures for 1099 steps of smaller fragments without spin. Its barriers differed from our DFT code's by a mean 0.004 eV (0.6% of their mean size), and by at most 0.03."], "outcome": "The top is a saddle that was converged on DFT's forces, with a negative curvature along its mode. DFT relaxations from its two sides gave the structures before and after it. Those could stop at 0.05 eV/Å, so either may be a shelf and no true minimum.", "top_above_the_reactants_eV": {"rev-vdW-DF2": 0.08, "r²SCAN+rVV10": 0.08, "optB88-vdW": 0.09, "RPBE": 0.06, "range": "0.03 eV, of values near zero (0.01 eV without RPBE)"}, "top_above_the_free_molecule_eV": {"rev-vdW-DF2": -2.12, "r²SCAN+rVV10": -2.18, "optB88-vdW": -2.09, "RPBE": -1.2, "range": "0.98 eV, 52% of their mean size (0.09 eV without RPBE)", "signs": "agree"}, "reaction_energy_eV": {"rev-vdW-DF2": 0.07, "r²SCAN+rVV10": 0.06, "optB88-vdW": 0.08, "RPBE": -0.04, "range": "0.12 eV, of values near zero (0.02 eV without RPBE)", "signs": "differ, but only by RPBE's"}, "rates": {"about": "By transition-state theory, at kT/h over the highest in free energy of the top and the two sides, with no tunnelling, diffusion or count of equivalent paths. Where two fragments meet, a constant is per site, and is to be multiplied by both coverages. The adsorbate's atoms vibrate harmonically on a rigid slab, with imaginary modes and those under 50 cm⁻¹ raised to that, which understates the entropy of what is loosely bound.", "°C": [200, 300, 400], "forward": {"rev-vdW-DF2_zero_point_change_to_the_top_eV": -0.01, "rev-vdW-DF2_prefactor_over_the_top_at_300_°C_per_s": "3.2e+12", "log10_rate_constant_per_s": {"rev-vdW-DF2": [11.7, 11.9, 12.0], "r²SCAN+rVV10": [11.7, 11.9, 12.0], "optB88-vdW": [11.6, 11.8, 11.9], "RPBE": [11.9, 12.0, 12.1], "range": [0.3, 0.2, 0.2], "range_without_RPBE": [0.1, 0.1, 0.1]}}, "backward": {"rev-vdW-DF2_zero_point_change_to_the_top_eV": 0.0, "rev-vdW-DF2_prefactor_over_the_top_at_300_°C_per_s": "6.8e+11", "log10_rate_constant_per_s": {"rev-vdW-DF2": [11.7, 11.7, 11.8], "r²SCAN+rVV10": [11.7, 11.7, 11.7], "optB88-vdW": [11.7, 11.8, 11.8], "RPBE": [10.8, 11.0, 11.1], "range": [0.9, 0.8, 0.7], "range_without_RPBE": [0.0, 0.1, 0.1]}}, "from_the_gas": {"about": "Of an ideal gas that is trapped at every collision, and then either leaves or takes this step, on 15 sites a nm².", "collisions_per_site_and_s_at_10_Pa": [5400.0, 4900.0, 4500.0], "log10_chance_per_collision": {"rev-vdW-DF2": [0.0, 0.0, 0.0], "r²SCAN+rVV10": [0.0, 0.0, 0.0], "optB88-vdW": [0.0, 0.0, 0.0], "RPBE": [0.0, 0.0, 0.0], "range": [0.0, 0.0, 0.0], "range_without_RPBE": [0.0, 0.0, 0.0]}}}, "in_rev-vdW-DF2": {"apart": {"AlCl2I*": "Al to 4 Al and 1 Ti; Cl to 1 Al (×2)", "AlCl2*": "Al to 4 Al and 1 Ti; Cl to 1 Al", "I*": "I to 2 Al"}, "along_the_path": {"before": {"eV_against_the_top_on_the_structures_mesh": -0.04, "parting_Al1–I4_Å": 2.77, "bonded": "Al to 4 Al and 1 Ti; Cl to 1 Al; I to 1 Al"}, "top": {"eV_against_the_top_on_the_structures_mesh": 0.0, "parting_Al1–I4_Å": 3.1, "bonded": "Al to 4 Al and 1 Ti; Cl to 1 Al; I to 1 Al"}, "after": {"eV_against_the_top_on_the_structures_mesh": -0.06, "parting_Al1–I4_Å": 3.75, "bonded": "Al to 4 Al and 1 Ti; Cl to 1 Al; I to 2 Al"}}, "at_the_top": {"bonds_to_the_slab_Å": {"Al1–Ti(s)": [2.66], "Al1–Al(s)": [2.88, 2.89, 2.97, 2.98], "Cl2–Al(s)": [2.41], "I4–Al(s)": [2.72]}, "own_bonds_Å": {"Al1–Cl2": 2.34, "Al1–Cl3": 2.17, "Al1–I4": 3.1}, "bader_charge_e": -1.24, "bader_charges_e": {"Al1": 1.09, "Cl2": -0.87, "Cl3": -0.82, "I4": -0.65}, "work_function_eV": {"clean": 4.3, "with_it": 4.8}, "d_band_centre_of_the_bonded_atoms_when_clean_eV": 1.23, "largest_move_of_a_slab_atom_Å": 0.11, "wavenumbers_cm-1": "25i 27 41 75 84 98 112 152 171 184 325 449", "structure_Å": "Al1 0.00 0.00 1.40; Cl2 1.09 1.78 2.45; Cl3 -1.50 -0.62 2.84; I4 2.08 -1.94 2.64; Ti(s) -0.06 -0.01 -1.26; Al(s) -1.46 -2.17 -0.02; Al(s) 1.35 2.19 0.09; Al(s) 1.30 -2.18 0.04; Al(s) -1.44 2.14 -0.07"}}, "notes": ["No barrier was sought between the gas and its adsorbed state."], "run_times": ["a search for a fragment's poses with the learned potential PET-MAD (88 atoms): 401 s on 16 vCPUs (AMD EPYC).", "a search for a step's saddles with the learned potential PET-MAD (88 atoms): 418 s on 16 vCPUs (Intel Xeon).", "rev-vdW-DF2 search for a saddle and its ends in our DFT code, with the learned potential PET-MAD choosing the steps, 2 runs (88 atoms): 507 to 513 s each on 16 vCPUs (AMD EPYC, Intel Xeon).", "rev-vdW-DF2 relaxation of a slab in our DFT code (84 atoms): 22 s on 16 vCPUs (AMD EPYC).", "rev-vdW-DF2 single point on a slab in our DFT code, with a search for lower electronic states, 3 runs (84 to 88 atoms): 16 to 250 s each on 16 vCPUs (AMD EPYC, Intel Xeon).", "r²SCAN+rVV10 single point on a slab in our DFT code, with a search for lower electronic states, 2 runs (84 to 88 atoms): 87 to 104 s each on 16 vCPUs (AMD EPYC).", "optB88-vdW single point on a slab in our DFT code, with a search for lower electronic states, 2 runs (84 to 88 atoms): 23 to 41 s each on 16 vCPUs (AMD EPYC).", "RPBE single point on a slab in our DFT code, with a search for lower electronic states, 2 runs (84 to 88 atoms): 21 to 309 s each on 16 vCPUs (AMD EPYC, Intel Xeon).", "searches for saddles and their ends with a learned potential, and not DFT (88 atoms): 18 s on one shared H100.", "rev-vdW-DF2 force constants of an adsorbate by finite differences in our DFT code (88 atoms): 299 s on 16 vCPUs (AMD EPYC)."]}